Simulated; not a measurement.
{"formula": "K3Tl3CdI8", "space_group": "R-3m", "property": "Bader charges", "method": {"name": "r²SCAN+rVV10, with Bader's analysis of the density", "program": "our DFT code", "known_error": "In our tests on over 100 crystals, our DFT code's and VASP's mean charges of an element differed by 0.01 e in the median, and by about 0.3 e at most, in perchlorates, where our DFT code's match a calculation with all the electrons."}, "notes": ["Sites are numbered by element in the order of the structure's list, and are given only where an element's atoms differ by 0.05 e or more.", "A Bader charge is not an oxidation state: in a salt it's usually smaller, and in an alloy it also counts how the atoms share the space.", "Our own script averages the atoms' charges, and gives any maximum of the density on a bond between two like atoms of a non-metal or metalloid to those atoms.", "The values leave out spin–orbit coupling.", "The remaining notes are on the crystal's structure and ground state.", "Without spin–orbit coupling, the gap in r²SCAN+rVV10 of a halide of Tl or Pb is typically about 10% too narrow.", "With spin–orbit coupling a gap in r²SCAN+rVV10 is usually too narrow, so it needn't be nearer the real one than the gap without."], "values": {"mean_charges_e": {"K": 0.83, "Tl": 0.6, "Cd": 0.93, "I": -0.65}, "charges_of_unlike_sites_e": {"I1": -0.71, "I2": -0.63}, "mean_basin_volumes_Å3": {"K": 22.8, "Tl": 34.2, "Cd": 19.3, "I": 53.1}}, "structure": {"cell": {"a": 9.791, "c": 24.044}, "sites": [["K", "9d", 0.5, 0, 0.5], ["Tl", "9e", 0.5, 0, 0], ["Cd", "3b", 0, 0, 0.5], ["I", "6c", 0, 0, 0.2493], ["I", "18h", 0.1462, 0.8538, 0.5731]], "relaxed_in": "r²SCAN+rVV10", "starting_structure": "a calculated one from the Alexandria database"}, "ground_state": {"method": "r²SCAN+rVV10", "program": "our DFT code", "energy_above_hull_meV_per_atom": 44, "magnetic_order": "none"}, "notes_on_the_results": {"notes": ["The basins leave out 7% of the cell, where the density is under 0.001 electrons per bohr³."]}, "run_times": {"this_property": ["Our DFT code, r²SCAN+rVV10 single point with Bader charges (15 atoms, 4×4×4 k-mesh): 65 s on 4 vCPUs (Intel Xeon)."]}}